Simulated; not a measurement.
{"formula": "K3PaSn2S6", "space_group": "C2/m", "property": "point defect", "of": {"defect": "interstitial H"}, "method": {"name": "r²SCAN+rVV10 supercell at one k-point, searched from several starting structures in PBEsol, corrected for its size, and set against HSE06's band edges", "program": "VASP 6.6.1, with our DFT code for the band edges and the permittivity, and pydefect 0.10.1 for the correction"}, "notes": ["Charges from +1 to −1 were calculated, in a supercell of 48 atoms whose images lie 11.2 Å apart. There, at one mean-value k-point, away from Γ, VASP relaxed 13 defect structures with PBEsol, and then, with r²SCAN+rVV10, the best at each charge that the defect held. A relaxation stops, often at its first step in the second functional, once it is predicted to gain under 4 meV more in the first or 8 meV in the second, and that gain is counted. One that runs out of steps may have up to 50 meV left. The size correction (after Kumagai and Oba) uses a static permittivity of 7 to 42 by axis.", "Only its likeliest places were calculated, so a lower one may have been missed. Only the nearest neighbours are listed, so longer bonds may be left out.", "The remaining notes are on the crystal's structure and ground state.", "Few compounds of Pa have been made, so a missing competing phase is likelier than usual.", "The gap in r²SCAN+rVV10 is typically 20 to 30% too narrow, by our tests.", "With spin–orbit coupling a gap in r²SCAN+rVV10 is usually too narrow, so it needn't be nearer the real one than the gap without."], "caution": "Some of these results are doubtful; see the notes after them.", "structure": {"cell": {"a": 7.24, "b": 12.52, "c": 7.479, "beta": 108.74}, "sites": [["K", "2a", 0, 0, 0], ["K", "4g", 0, 0.3246, 0], ["Pa", "2d", 0, 0.5, 0.5], ["Sn", "4h", 0, 0.1653, 0.5], ["S", "4i", 0.2609, 0, 0.7071], ["S", "8j", 0.2228, 0.3454, 0.7049]], "relaxed_in": "r²SCAN+rVV10", "starting_structure": "a calculated one from the Alexandria database"}, "values": {"stable_charges": null, "transition_levels": null, "formation_energy_with_fermi_level_at_valence_band_top_eV": null, "formation_energy_with_fermi_level_in_mid_gap_eV": null}, "ground_state": {"method": "r²SCAN+rVV10", "program": "our DFT code", "energy_above_hull_meV_per_atom": 0, "magnetic_order": "none"}, "notes_on_the_results": {"notes": ["The band edges are HSE06's, by our DFT code, 2.1 eV apart. Aligned by the mean electrostatic potential, HSE06's valence-band top lies 0.19 eV below r²SCAN+rVV10's, and its conduction-band bottom 0.59 eV above r²SCAN+rVV10's, whose gap is 1.28 eV with the supercell's settings. These values leave out spin–orbit coupling, which narrows the ground state's gap by 0.16 eV. Unless it is said below, a deep level stays put while those edges move, so its depth changes by that edge's shift.", "The defect's levels aren't settled, since at a charge of 0 a run didn't finish or didn't settle.", "The study goes on without counting those runs of the defect, so none of the numbers below is settled. That leaves no calculated state at a charge of 0, though one there may be stable. It may lie far lower, so any formation energy below may be far too high, and any charge beyond those that were calculated is a guess. As the Fermi level rises through the gap, the defect's charge goes from +1 to −1. (+1/−1) isn't settled: at a charge of 0, a state that holds its hole may be missing. Whatever that state's energy, the charges +1 and −1 cross 0.95 eV above the valence-band top and 1.11 eV below the conduction-band bottom, so the acceptor level is at least that deep. The charge of +1 may not be stable at all, since the state at a charge of 0 may lie lower.", "At a charge of +1, it has 1 S at 1.40 Å. At a charge of −1, it has 1 Pa at 2.07 Å.", "Formation energy, not settled: 1.56 eV with the Fermi level in mid-gap (0.69 eV at the valence-band top and 0.52 eV at the conduction-band bottom), under the conditions of growth that favour the defect most, with a chemical potential, counted from the element at 0 K, of −0.71 eV for H, in equilibrium with H₂ gas at 1000 K and 1 bar. Steam and other gaseous compounds are counted only as solids at 0 K, so in a crystal that hydrogen reduces easily the true energy is higher. From H₂ gas at 1000 K and 1 bar, whatever else that would form, H⁺ costs 0.69 eV with the Fermi level at the valence-band top.", "Much of the conduction-band bottom lies on Pa, whose 5f levels r²SCAN+rVV10 misplaces, so the defect's levels are less sure than usual.", "These further numbers aren't settled. With a calculated band mass of 0.9 free-electron masses, a hydrogen-like model would bind the hole at a charge of 0 by roughly 0.023 eV."], "on_the_method": {"known_error": "This sort of defect wasn't checked systematically, but donors' levels deeper than 0.1 eV were 0.4 eV from measured ones on average, and anion vacancies' 0.6 eV; formation energies were 0.5 eV off for Schottky and Frenkel pairs, nearly all in halides, and a like calculation of neutral oxygen vacancies was 0.8 eV off."}}, "run_times": {"this_property": ["Our DFT code, r²SCAN single point, 2 runs (12 atoms): 7 s (30 k-points) and 18 s (5×5×5 k-mesh) on 4 vCPUs (AMD EPYC).", "Our DFT code, r²SCAN single point with band energies, 2 runs (12 atoms, 30 k-points): 7 s (bands at 56 k-points) and 9 s (bands at 77 k-points) on 16 vCPUs (AMD EPYC).", "Our DFT code, r²SCAN single point with band energies (12 atoms, 63 k-points, bands at 4 k-points): 15 s on 4 vCPUs (AMD EPYC).", "Our DFT code, HSE06 single point with band energies (12 atoms, 60 k-points, bands at 4 k-points): 3.3 min on 16 vCPUs (Intel Xeon).", "Our DFT code, r²SCAN DFPT Γ-point phonons, permittivity and Born charges with their ground state (12 atoms, 84 k-points, 128-point k-mesh for the field's response in a reduced basis, 1,152-point k-mesh for the sum of the electric susceptibility): 14 min on 16 vCPUs (AMD EPYC).", "pydefect, finite-size charge corrections, 13 runs: 2 to 3 s each on 4 vCPUs (AMD EPYC), summing to 27 s.", "Its runs, timed or not, include those on the perfect crystal, and any on an element, but not those behind its hull of competing phases."]}}